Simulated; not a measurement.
{"material": "NbCr₂ on Ge(111)", "family": "metallic compounds on silicon and germanium", "design": {"semiconductor": "Ge", "face": "(111)", "contact": "NbCr2"}, "name": "NbCr₂ on Ge(111)", "semiconductor": "Ge", "semiconductor_face": "(111)", "contact": "NbCr2", "contact_structure": "relaxed from COD 1524739", "contact_space_group": "Fd-3m", "spin": "none, so any magnetic order is left out", "terminating_element": null, "segregated_element": null, "method": "Periodic cells of alternating semiconductor and contact, each with two interfaces and its own orientation of the contact, which takes the strain. The learned potential PET-MAD chose each cell's endings and arrangement. Our DFT code then relaxed all but the semiconductor's middle in r²SCAN (PAW, 480 eV). A barrier joins r²SCAN's Fermi level to the bulk's HSE06 band edges through the electrostatic potential in that middle, with spin–orbit coupling in the valence edge. It and the interface energy are means of the cell's two interfaces. The interface energy is against the bulk semiconductor and the strained contact, whose strain energy is the learned potential's, at the chemical potentials given, which are in the middle of any range that is left free, and against the pure element for any added atoms. That with no reservoir has each cell at the potentials that favour it least, of those that the two crystals allow. A relaxation has settled once its forces are under 0.12 eV/Å and the next step promises under 0.03 eV, or once they are under 0.35 eV/Å and two steps have gained under 0.03 eV.", "check_against_measurements": {"summary": "This method failed its comparison with measurements on such contacts. Against published barriers of 12 compound contacts on Si and Ge, half of them sputtered nitrides and most with one reading, it was 0.30 eV off (root mean square). The difference between two contacts was 0.36 eV off, which is worse than the 0.26 eV of predicting none, and had the right sign in only 7 of 18 pairs that differ by 0.2 eV or more. Three of the nitrides, including the worst miss, had an amorphous layer at the interface, which the calculation lacks, but it fails without them too. SiGe and interface energies are unchecked. So these values are this method's, and aren't known to be a real contact's.", "properties": {}}, "known_limit": "In the comparison with measurements, six of the seven contacts on Ge whose electron barriers were calculated under 0.35 eV measure 0.49 to 0.60 eV. So a low calculated electron barrier on Ge, or a high one for holes, is probably not a real contact's.", "notes": ["with one cell, the barrier is that of the arrangement found, and another search could give a different one", "every interface is clean and at 0 K; the search lets the outer 3 to 4 Å of each crystal mix, which for a reactive metal can take up most or all of the contact, as that may be only 11 Å thick", "the search is short and can miss the lowest arrangement, and the barriers have no image lowering or band bending", "the k-mesh is shifted to leave out the zone's centre, so states at a band's very edge aren't sampled; a negative barrier means that the Fermi level lies in the band, and its size is rough", "VASP supplied the band edges' small steps from the k-mesh to the true extrema, and the spin–orbit shift"], "electron_barrier_eV": 0.37, "hole_barrier_eV": 0.28, "hse06_band_gap_eV": 0.65, "interface_energy_J_per_m2": 0.59, "interface_energy_with_no_reservoir_J_per_m2": 0.61, "values_are": "means over the cells", "cells_without_a_result": 0, "barrier_standard_error_eV": 0.14, "barrier_standard_error_is": "from the 0.14 eV by which such a contact's cells usually scatter", "chemical_potentials_against_the_elements_eV": {"Ge": 0.0, "Nb": -0.04, "Cr": -0.02}, "cells": [{"contact_face": "(100)", "contact_strains_percent": [0.5, -3.2], "area_angstrom2": 69.7, "formula": "Cr48Ge74Nb29", "electron_barrier_eV": 0.37, "hole_barrier_eV": 0.28, "interface_energy_J_per_m2": 0.59, "depth_of_the_deepest_atom_whose_bonding_differs_from_the_bulks_angstrom": 4.1, "k_mesh": [4, 4, 1], "largest_force_eV_per_angstrom": 0.11, "relaxation_settled": true, "thickest_mixed_layer_angstrom": 1.0, "contact_atoms": 77, "contact_atoms_over_3.6_angstrom_from_the_semiconductors": 51, "structure_from_the_learned_potential": {"lattice_angstrom": [[0.0, 6.951, 0.0], [-10.033, -3.476, 0.0], [-0.685, 2.735, 38.23]], "species": ["Cr", "Cr", "Cr", "Cr", "Cr", "Cr", "Nb", "Nb", "Nb", "Cr", "Cr", "Cr", "Cr", "Cr", "Cr", "Nb", "Nb", "Nb", "Ge", "Ge", "Ge", "Ge", "Ge", "Ge", "Ge", "Nb", "Ge", "Ge", "Ge", "Ge", "Ge", "Ge", "Ge", "Ge", "Ge", "Ge", "Ge", "Ge", "Ge", "Ge", "Ge", "Ge", "Ge", "Ge", "Ge", "Ge", "Ge", "Ge", "Ge", "Ge", "Ge", "Ge", "Ge", "Ge", "Ge", "Ge", "Ge", "Ge", "Ge", "Ge", "Ge", "Ge", "Ge", "Ge", "Ge", "Ge", "Ge", "Ge", "Ge", "Ge", "Ge", "Ge", "Ge", "Ge", "Ge", "Ge", "Ge", "Ge", "Ge", "Ge", "Ge", "Ge", "Ge", "Ge", "Ge", "Ge", "Nb", "Ge", "Ge", "Ge", "Ge", "Ge", "Ge", "Ge", "Nb", "Nb", "Nb", "Cr", "Cr", "Cr", "Cr", "Cr", "Cr", "Nb", "Nb", "Nb", "Cr", "Cr", "Cr", "Cr", "Cr", "Cr", "Nb", "Nb", "Nb", "Cr", "Cr", "Cr", "Cr", "Cr", "Cr", "Nb", "Nb", "Nb", "Cr", "Cr", "Cr", "Cr", "Cr", "Cr", "Nb", "Nb", "Nb", "Cr", "Cr", "Cr", "Cr", "Cr", "Cr", "Nb", "Nb", "Nb", "Cr", "Cr", "Cr", "Cr", "Cr", "Cr", "Nb", "Nb", "Nb"], "cartesian_positions_angstrom": [[-9.239, 2.956, -14.762], [-7.562, -2.272, -14.771], [-0.887, 4.73, -14.704], [-5.9, -0.53, -14.692], [-4.219, 1.208, -14.678], [-2.555, 3.002, -14.69], [-10.078, -1.345, -14.024], [-6.744, 2.026, -13.836], [-3.391, 5.576, -13.771], [-0.833, 6.578, -13.039], [-9.296, 1.104, -12.933], [-7.618, -0.519, -12.98], [-4.232, 3.015, -12.982], [-5.83, 4.655, -12.965], [-2.456, 1.33, -12.916], [-8.369, 3.8, -12.225], [-5.084, 0.283, -11.984], [-1.72, 3.918, -11.878], [-2.555, -0.548, -11.36], [0.059, 2.145, -11.398], [-5.997, 2.845, -11.236], [-7.705, 1.044, -11.044], [-10.102, 2.329, -10.808], [-3.461, 2.135, -10.766], [-6.812, -1.475, -10.764], [-4.246, 4.738, -10.441], [-4.068, 0.157, -8.936], [-1.91, 3.534, -8.914], [0.008, -0.049, -8.587], [-7.997, 0.089, -8.63], [-5.986, 3.455, -8.585], [-2.032, 1.21, -7.888], [-8.01, -2.289, -7.817], [-3.927, 4.666, -7.78], [-0.001, 4.625, -7.726], [-5.984, 1.151, -7.744], [-8.027, -2.317, -5.325], [-4.013, 4.634, -5.325], [-6.02, 1.158, -5.325], [0.0, 4.634, -5.325], [-2.007, 1.158, -5.325], [-6.02, -1.158, -4.506], [-2.007, 5.793, -4.506], [-4.013, 2.317, -4.506], [-8.027, 2.317, -4.506], [0.0, 2.317, -4.506], [-6.02, -1.158, -2.048], [-2.007, 5.793, -2.048], [-4.013, 2.317, -2.048], [-8.027, 2.317, -2.048], [0.0, 2.317, -2.048], [-4.013, 0.0, -1.229], [0.0, 6.951, -1.229], [-2.007, 3.476, -1.229], [-6.02, 3.476, -1.229], [-8.027, 0.0, -1.229], [-4.013, 0.0, 1.229], [0.0, 6.951, 1.229], [-2.007, 3.476, 1.229], [-6.02, 3.476, 1.229], [-8.027, 0.0, 1.229], [-2.007, 1.158, 2.048], [-8.027, -2.317, 2.048], [0.0, 4.634, 2.048], [-4.013, 4.634, 2.048], [-6.02, 1.158, 2.048], [-2.007, 1.158, 4.506], [-8.027, -2.317, 4.506], [0.0, 4.634, 4.506], [-4.013, 4.634, 4.506], [-6.02, 1.158, 4.506], [0.0, 2.317, 5.325], [-6.02, -1.158, 5.325], [-8.027, 2.317, 5.325], [-2.007, 5.793, 5.325], [-4.013, 2.317, 5.325], [-10.016, -1.144, 7.748], [-4.026, 2.33, 7.726], [-7.954, 2.284, 7.784], [-1.998, 5.768, 7.815], [-6.056, -1.207, 7.887], [-10.009, -3.455, 8.581], [-1.993, 3.394, 8.639], [-4.014, 0.05, 8.581], [-5.942, 3.418, 8.904], [-8.097, -0.167, 8.942], [-8.277, 2.197, 10.444], [-0.814, 4.936, 10.756], [-7.489, -2.148, 10.755], [-4.098, 1.142, 10.802], [-1.699, 2.419, 11.044], [-10.028, -2.854, 11.224], [-3.993, 4.819, 11.4], [-6.585, 0.537, 11.362], [-5.75, 3.021, 11.872], [-9.114, -0.298, 11.972], [-2.361, -0.336, 12.221], [-6.484, -1.351, 12.906], [-9.86, 2.284, 12.954], [-8.262, 3.922, 12.972], [-3.294, 2.357, 12.928], [-1.613, 3.981, 12.978], [-4.857, 0.351, 13.031], [-7.423, 1.362, 13.762], [-0.74, 1.436, 13.828], [-4.075, 4.799, 14.025], [-8.249, -1.228, 14.67], [-6.586, 3.93, 14.688], [-9.931, 0.512, 14.685], [-4.921, 2.202, 14.697], [-1.562, 5.73, 14.762], [-3.238, 0.502, 14.755], [-9.095, 3.115, 15.566], [-5.768, -0.387, 15.598], [-2.404, 3.097, 15.623], [-9.922, -1.236, 16.455], [-6.595, 2.214, 16.453], [-3.246, -1.248, 16.54], [-1.563, 0.506, 16.474], [-8.258, 0.495, 16.439], [-4.935, 3.944, 16.516], [-7.429, -2.12, 17.338], [-4.09, 1.352, 17.366], [-0.725, 4.837, 17.347], [-1.566, 2.223, 18.23], [-8.257, 2.227, 18.217], [-4.93, -1.249, 18.254], [-9.929, -2.986, 18.225], [-6.595, 0.49, 18.228], [-3.245, 3.958, 18.258], [-9.089, -0.378, 19.096], [-5.759, 3.091, 19.122], [-2.411, -0.374, 19.122], [-9.928, 2.234, 19.973], [-6.588, -1.253, 19.997], [-3.256, 2.224, 20.002], [-1.577, 3.962, 19.979], [-8.253, -2.982, 19.988], [-4.918, 0.487, 20.01], [-7.415, 1.354, 20.868], [-4.088, 4.833, 20.891], [-0.739, 1.363, 20.859], [-1.593, 5.722, 21.714], [-8.25, -1.266, 21.749], [-4.916, 2.219, 21.783], [-9.932, 0.489, 21.687], [-6.58, 3.948, 21.771], [-3.248, 0.503, 21.777], [-9.091, 3.096, 22.606], [-5.749, -0.395, 22.659], [-2.422, 3.105, 22.629]]}, "structure_relaxed_in_r2scan": {"lattice_angstrom": [[0.0, 6.951, 0.0], [-10.033, -3.476, 0.0], [-0.675, 2.739, 38.221]], "species": ["Cr", "Cr", "Cr", "Cr", "Cr", "Cr", "Nb", "Nb", "Nb", "Cr", "Cr", "Cr", "Cr", "Cr", "Cr", "Nb", "Nb", "Nb", "Ge", "Ge", "Ge", "Ge", "Ge", "Ge", "Ge", "Nb", "Ge", "Ge", "Ge", "Ge", "Ge", "Ge", "Ge", "Ge", "Ge", "Ge", "Ge", "Ge", "Ge", "Ge", "Ge", "Ge", "Ge", "Ge", "Ge", "Ge", "Ge", "Ge", "Ge", "Ge", "Ge", "Ge", "Ge", "Ge", "Ge", "Ge", "Ge", "Ge", "Ge", "Ge", "Ge", "Ge", "Ge", "Ge", "Ge", "Ge", "Ge", "Ge", "Ge", "Ge", "Ge", "Ge", "Ge", "Ge", "Ge", "Ge", "Ge", "Ge", "Ge", "Ge", "Ge", "Ge", "Ge", "Ge", "Ge", "Ge", "Nb", "Ge", "Ge", "Ge", "Ge", "Ge", "Ge", "Ge", "Nb", "Nb", "Nb", "Cr", "Cr", "Cr", "Cr", "Cr", "Cr", "Nb", "Nb", "Nb", "Cr", "Cr", "Cr", "Cr", "Cr", "Cr", "Nb", "Nb", "Nb", "Cr", "Cr", "Cr", "Cr", "Cr", "Cr", "Nb", "Nb", "Nb", "Cr", "Cr", "Cr", "Cr", "Cr", "Cr", "Nb", "Nb", "Nb", "Cr", "Cr", "Cr", "Cr", "Cr", "Cr", "Nb", "Nb", "Nb", "Cr", "Cr", "Cr", "Cr", "Cr", "Cr", "Nb", "Nb", "Nb"], "cartesian_positions_angstrom": [[-9.24, 2.972, -14.755], [-7.588, -2.266, -14.768], [-0.899, 4.734, -14.704], [-5.917, -0.535, -14.685], [-4.235, 1.205, -14.687], [-2.587, 2.987, -14.682], [-10.093, -1.325, -14.038], [-6.725, 2.036, -13.833], [-3.397, 5.561, -13.752], [-0.83, 6.573, -13.042], [-9.311, 1.106, -12.922], [-7.61, -0.507, -13.005], [-4.239, 3.032, -12.98], [-5.835, 4.652, -12.944], [-2.447, 1.331, -12.916], [-8.362, 3.796, -12.245], [-5.106, 0.285, -11.98], [-1.728, 3.895, -11.821], [-2.556, -0.528, -11.33], [0.067, 2.13, -11.42], [-6.003, 2.827, -11.175], [-7.698, 1.067, -11.037], [-10.135, 2.324, -10.789], [-3.459, 2.105, -10.775], [-6.83, -1.462, -10.772], [-4.279, 4.745, -10.446], [-4.062, 0.174, -8.928], [-1.882, 3.556, -8.932], [0.017, -0.034, -8.559], [-8.013, 0.099, -8.629], [-5.972, 3.491, -8.556], [-2.027, 1.229, -7.887], [-8.003, -2.273, -7.813], [-3.879, 4.66, -7.786], [-0.004, 4.639, -7.717], [-5.993, 1.164, -7.756], [-8.027, -2.317, -5.325], [-4.013, 4.634, -5.325], [-6.02, 1.158, -5.325], [0.0, 4.634, -5.325], [-2.007, 1.158, -5.325], [-6.02, -1.158, -4.506], [-2.007, 5.793, -4.506], [-4.013, 2.317, -4.506], [-8.027, 2.317, -4.506], [0.0, 2.317, -4.506], [-6.02, -1.158, -2.048], [-2.007, 5.793, -2.048], [-4.013, 2.317, -2.048], [-8.027, 2.317, -2.048], [0.0, 2.317, -2.048], [-4.013, 0.0, -1.229], [0.0, 6.951, -1.229], [-2.007, 3.476, -1.229], [-6.02, 3.476, -1.229], [-8.027, 0.0, -1.229], [-4.013, 0.0, 1.229], [0.0, 6.951, 1.229], [-2.007, 3.476, 1.229], [-6.02, 3.476, 1.229], [-8.027, 0.0, 1.229], [-2.007, 1.158, 2.048], [-8.027, -2.317, 2.048], [0.0, 4.634, 2.048], [-4.013, 4.634, 2.048], [-6.02, 1.158, 2.048], [-2.007, 1.158, 4.506], [-8.027, -2.317, 4.506], [0.0, 4.634, 4.506], [-4.013, 4.634, 4.506], [-6.02, 1.158, 4.506], [0.0, 2.317, 5.325], [-6.02, -1.158, 5.325], [-8.027, 2.317, 5.325], [-2.007, 5.793, 5.325], [-4.013, 2.317, 5.325], [-10.015, -1.171, 7.757], [-4.026, 2.306, 7.718], [-7.896, 2.28, 7.789], [-1.994, 5.743, 7.812], [-6.045, -1.233, 7.886], [-9.989, -3.503, 8.548], [-1.999, 3.371, 8.629], [-4.0, 0.028, 8.563], [-5.9, 3.388, 8.932], [-8.075, -0.187, 8.928], [-8.307, 2.192, 10.453], [-0.825, 4.925, 10.766], [-7.487, -2.122, 10.769], [-4.124, 1.147, 10.791], [-1.687, 2.391, 11.037], [-10.032, -2.848, 11.168], [-3.955, 4.81, 11.417], [-6.58, 0.514, 11.324], [-5.752, 3.045, 11.83], [-9.129, -0.295, 11.975], [-2.354, -0.331, 12.245], [-6.47, -1.342, 12.908], [-9.868, 2.281, 12.943], [-8.267, 3.912, 12.979], [-3.303, 2.368, 12.921], [-1.602, 3.967, 12.998], [-4.858, 0.372, 13.041], [-7.43, 1.378, 13.744], [-0.72, 1.421, 13.831], [-4.087, 4.792, 14.036], [-8.251, -1.222, 14.681], [-6.611, 3.948, 14.678], [-9.942, 0.516, 14.688], [-4.921, 2.204, 14.702], [-1.582, 5.725, 14.769], [-3.233, 0.496, 14.752], [-9.102, 3.107, 15.552], [-5.781, -0.378, 15.58], [-2.406, 3.086, 15.624], [-9.922, -1.236, 16.449], [-6.601, 2.223, 16.435], [-3.256, -1.252, 16.543], [-1.566, 0.504, 16.466], [-8.271, 0.506, 16.414], [-4.945, 3.945, 16.512], [-7.438, -2.106, 17.334], [-4.096, 1.357, 17.357], [-0.725, 4.835, 17.355], [-1.56, 2.217, 18.232], [-8.264, 2.235, 18.217], [-4.934, -1.239, 18.239], [-9.931, -2.991, 18.228], [-6.603, 0.511, 18.216], [-3.24, 3.958, 18.248], [-9.08, -0.373, 19.099], [-5.768, 3.095, 19.11], [-2.416, -0.374, 19.122], [-9.922, 2.238, 19.983], [-6.585, -1.236, 19.988], [-3.262, 2.221, 19.996], [-1.588, 3.962, 19.986], [-8.246, -2.965, 19.994], [-4.921, 0.494, 20.0], [-7.413, 1.363, 20.876], [-4.101, 4.832, 20.879], [-0.739, 1.37, 20.858], [-1.605, 5.732, 21.712], [-8.251, -1.252, 21.759], [-4.925, 2.218, 21.796], [-9.944, 0.503, 21.678], [-6.576, 3.956, 21.765], [-3.249, 0.504, 21.786], [-9.09, 3.118, 22.601], [-5.754, -0.386, 22.672], [-2.436, 3.103, 22.636]]}}], "run_times": ["structure search with the learned potential PET-MAD, 2 runs (123 to 151 atoms): 738 to 825 s each on 16 vCPUs (Intel Xeon).", "r²SCAN relaxation in our DFT code (151 atoms): 232 s on 16 vCPUs (AMD EPYC).", "r²SCAN single point in our DFT code (151 atoms): 638 s on 60 vCPUs (Intel Xeon)."]}